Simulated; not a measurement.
{"series": "A metal's adatom takes a ligand from the terrace and desorbs (the metal and its face: Ta on Ta(110); the element that it takes: F; its other ligands, which are O atoms: 0; the atoms of that element on the cell's terrace: 1)", "what_changes": "the atoms of that element that it already has", "about": "These values are gathered from the members' own records, and the series may have further members that aren't given here. A pair of members is compared in the methods that have both. The methods disagree on it if two put it in opposite orders, each by more than any stated margin, and it's otherwise too close to tell if one is within that margin. Signs are counted likewise. A percentage is null where the mean size is within the margin. Agreement between methods doesn't show that they're right.", "quantities": [{"quantity": "the barrier to the ligand's uptake, from the lowest earlier minimum, in eV"}, {"quantity": "the reaction energy of the ligand's uptake, to the lowest adsorbed product found, in eV", "methods_and_checks": ["Plane-wave PAW DFT on slabs in the DFT code, with no zero-point terms. A learned potential proposed the structures, r²SCAN+rVV10 converged them, and any other method is a single point on those. This sort of step hasn't been checked against measurements. In a related check of 14 measured bonds of H, O, Cl and I atoms to metals, r²SCAN+rVV10 overbound by a mean 12% (28% in the four with a halogen), where RPBE erred by 5%. RPBE has no dispersion term, so can put a state that dispersion binds, as it does a large adsorbed molecule, far too high. The methods' agreement is therefore also counted without it."], "agreement": {"margin": 0.03, "all methods but RPBE": {"on_each_pair's_order": {"agree": 10, "disagree": 0}}, "all methods": {"on_each_pair's_order": {"agree": 10, "disagree": 0}}, "rev-vdW-DF2 against r²SCAN+rVV10": {"on_each_pair's_order": {"agree": 10, "disagree": 0}, "mean_difference": -0.098, "mean_absolute_difference_as_percent_of_the_mean_size": 20.5}, "RPBE against r²SCAN+rVV10": {"on_each_pair's_order": {"agree": 10, "disagree": 0}, "mean_difference": -0.102, "mean_absolute_difference_as_percent_of_the_mean_size": 45.9}}}, {"quantity": "the desorption energy of the lowest adsorbed product found, in eV", "methods_and_checks": ["Plane-wave PAW DFT on slabs in the DFT code, with no zero-point terms. A learned potential proposed the structures, r²SCAN+rVV10 converged them, and any other method is a single point on those. This sort of step hasn't been checked against measurements. In a related check of 14 measured bonds of H, O, Cl and I atoms to metals, r²SCAN+rVV10 overbound by a mean 12% (28% in the four with a halogen), where RPBE erred by 5%. RPBE has no dispersion term, so can put a state that dispersion binds, as it does a large adsorbed molecule, far too high. The methods' agreement is therefore also counted without it."], "agreement": {"margin": 0.03, "all methods but RPBE": {"on_each_pair's_order": {"agree": 10, "disagree": 0}}, "all methods": {"on_each_pair's_order": {"agree": 10, "disagree": 0}}, "rev-vdW-DF2 against r²SCAN+rVV10": {"on_each_pair's_order": {"agree": 10, "disagree": 0}, "mean_difference": -0.46, "mean_absolute_difference_as_percent_of_the_mean_size": 10.5}, "RPBE against r²SCAN+rVV10": {"on_each_pair's_order": {"agree": 10, "disagree": 0}, "mean_difference": -1.54, "mean_absolute_difference_as_percent_of_the_mean_size": 34.9}}}, {"quantity": "the reaction energy, to the product in the gas, in eV", "methods_and_checks": ["Plane-wave PAW DFT on slabs in the DFT code, with no zero-point terms. A learned potential proposed the structures, r²SCAN+rVV10 converged them, and any other method is a single point on those. This sort of step hasn't been checked against measurements. In a related check of 14 measured bonds of H, O, Cl and I atoms to metals, r²SCAN+rVV10 overbound by a mean 12% (28% in the four with a halogen), where RPBE erred by 5%. RPBE has no dispersion term, so can put a state that dispersion binds, as it does a large adsorbed molecule, far too high. The methods' agreement is therefore also counted without it."], "agreement": {"margin": 0.03, "all methods but RPBE": {"on_each_pair's_order": {"agree": 10, "disagree": 0}}, "all methods": {"on_each_pair's_order": {"agree": 10, "disagree": 0}}, "rev-vdW-DF2 against r²SCAN+rVV10": {"on_each_pair's_order": {"agree": 10, "disagree": 0}, "mean_difference": -0.556, "mean_absolute_difference_as_percent_of_the_mean_size": 11.8}, "RPBE against r²SCAN+rVV10": {"on_each_pair's_order": {"agree": 10, "disagree": 0}, "mean_difference": -1.63, "mean_absolute_difference_as_percent_of_the_mean_size": 34.7}}}]}